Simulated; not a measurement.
{"formula": "Sr3AlAs3", "space_group": "Cmce", "property": "core-level shift in X-ray photoemission", "of": {"line": "As 3d", "reference": "arsenic, in space group 166"}, "method": {"name": "r²SCAN without spin–orbit coupling, with a core electron taken out of one atom in a supercell of 84 atoms, and the valence electrons relaxed (ΔSCF). Our own script subtracts the reference crystal's result", "program": "VASP 6.6.1, with our DFT code and pydefect 0.10.1 for a charged supercell's images", "known_error": "In our tests on 31 lines of mostly covalent crystals with a gap and no oxygen or halogen, it missed the measured shifts by 0.3 eV on average, usually too high, and by about 0.9 in diamond, AlN and ZnS, while in ionic oxides most shifts were about 1 eV too high."}, "notes": ["The hole leaves the supercell charged. The screening part includes a correction of +0.20 eV for its periodic images, with the electrons' permittivity of 7.4 to 8.1 that our DFT code gives in r²SCAN.", "Counted from the valence band's top, as the known error's measurements of such crystals are too, a shift tells as much of that top as of the atom's charge. Counted from the Fermi level, as most spectra are, the line would lie higher by up to that top's real distance from the conduction band. The top is r²SCAN's, whose error differs between kinds of state, so a small shift between two crystals with unlike tops may be the functional's.", "The sites of As are numbered as the structure lists them, and a value without a site is the mean over its atoms.", "A positive shift is a higher binding energy than the reference's. The initial-state part is from the level's depth in the ground state, and the screening part is positive where the hole is screened less well than in the reference. Satellites, vibrations and surfaces are left out.", "The level's depth is from the crystal's own cell, and the screening part from two runs of the supercell with the same settings, with the hole and without. There the hole's atom is a species of its own, and the others may have softer PAW files.", "The reference was calculated at its measured structure.", "The remaining notes are on the crystal's structure and ground state.", "The gap in r²SCAN+rVV10 is typically 20 to 30% too narrow, by our tests."], "caution": "Some of these results are doubtful; see the notes after them.", "structure": {"cell": {"a": 19.129, "b": 6.564, "c": 12.688}, "sites": [["Sr", "8f", 0, 0.174, 0.1512], ["Sr", "16g", 0.1769, 0.1877, 0.8687], ["Al", "8d", 0.4153, 0, 0], ["As", "8f", 0, 0.2096, 0.3976], ["As", "16g", 0.1586, 0.2042, 0.6201]], "relaxed_in": "r²SCAN+rVV10", "starting_structure": "a measured one from the Crystallography Open Database"}, "values": {"binding_energy_from_the_valence_band_top_eV": 39.37, "binding_energy_shift_eV": -2.33, "initial_state_part_eV": -2.81, "screening_part_eV": 0.48, "binding_energy_from_the_valence_band_top_by_site_eV": {"As1": 39.69, "As2": 39.22}, "binding_energy_shift_by_site_eV": {"As1": -2.02, "As2": -2.48}, "initial_state_part_by_site_eV": {"As1": -2.52, "As2": -2.96}, "screening_part_by_site_eV": {"As1": 0.5, "As2": 0.48}, "counted_from": "the valence band's top", "reference_counted_from": "the Fermi level"}, "ground_state": {"method": "r²SCAN+rVV10", "program": "our DFT code", "energy_above_hull_meV_per_atom": 0, "magnetic_order": "none"}, "notes_on_the_results": {"notes": ["In the supercell of the reference, arsenic, the hole raises the Fermi level by 0.2 eV, so these energies may all be too low by up to that much.", "The remaining notes are on the crystal's structure and ground state.", "Learned potentials relaxed some other structures of this formula and put them higher, and DFT didn't calculate them, so one may still be lower."]}, "run_times": {"this_property": ["Our DFT code, r²SCAN DFPT permittivity and Born charges with their ground state (28 atoms, 45 k-points, further k-points of its own for the field's response): 5.8 min on 16 vCPUs (AMD EPYC).", "pydefect, image-charge correction: 2 s on 4 vCPUs (AMD EPYC).", "Its runs, timed or not, include those on its reference."]}}